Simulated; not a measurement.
{"series": "As on Si in Si₃Ge", "what_changes": "the dopant's concentration, and with it the shape of its ordered array", "about": "These values are gathered from the members' own records, and the series may have further members that aren't given here. A pair of members is compared in the methods that have both. The methods disagree on it if two put it in opposite orders, each by more than any stated margin, and it's otherwise too close to tell if one is within that margin. Signs are counted likewise. A percentage is null where the mean size is within the margin. Agreement between methods doesn't show that they're right.", "quantities": [{"quantity": "free electrons for each dopant, with holes negative", "methods_and_checks": ["Plane-wave PAW calculations in VASP 6.6.1 (our patched build) of ordered supercells with the undoped lattice, on r²SCAN's structures (with rVV10 in a layered host), with no spin–orbit coupling. Our own script unfolds their bands onto the host's."], "members": [{"member": "0.521% of the Si sites (1.9×10²⁰ cm⁻³)", "note": "It takes the site Si 2g, beside 2 Si and 2 Ge. Another site or form lies close, and the other methods might prefer it.", "r²SCAN": 1.0, "TASK": 1.0, "LAK": 1.0}, {"member": "0.694% of the Si sites (2.5×10²⁰ cm⁻³)", "note": "It takes the site Si 2g, beside 2 Si and 2 Ge. Another site or form lies close, and the other methods might prefer it.", "r²SCAN": 1.0, "TASK": 1.0, "LAK": 1.0}, {"member": "1.04% of the Si sites (3.8×10²⁰ cm⁻³)", "note": "It takes the site Si 2g, beside 2 Si and 2 Ge. Another site or form lies close, and the other methods might prefer it.", "HSE06": 1.0, "r²SCAN": 1.0, "TASK": 1.0, "LAK": 1.0}, {"member": "2.08% of the Si sites (7.5×10²⁰ cm⁻³)", "note": "It takes the site Si 2g, beside 2 Si and 2 Ge. Another site or form lies close, and the other methods might prefer it.", "HSE06": 1.0, "r²SCAN": 1.0, "TASK": 1.0, "LAK": 1.0}, {"member": "4.17% of the Si sites (1.5×10²¹ cm⁻³)", "note": "It takes the site Si 2g, beside 2 Si and 2 Ge. Another site or form lies close, and the other methods might prefer it.", "HSE06": 1.0, "r²SCAN": 1.0, "TASK": 1.0, "LAK": 1.0}], "agreement": {"margin": 0.15, "all methods": {"on_each_member's_sign": {"agree": 5, "disagree": 0}, "on_each_pair's_order": {"agree": 0, "disagree": 0, "too_close_to_tell": 10}}, "TASK against r²SCAN": {"on_each_member's_sign": {"agree": 5, "disagree": 0}, "on_each_pair's_order": {"agree": 0, "disagree": 0, "too_close_to_tell": 10}, "mean_difference": 0.0, "mean_absolute_difference_as_percent_of_the_mean_size": 0.0, "mean_absolute_difference_in_changes_between_members_as_percent_of_their_mean_size": null}, "LAK against r²SCAN": {"on_each_member's_sign": {"agree": 5, "disagree": 0}, "on_each_pair's_order": {"agree": 0, "disagree": 0, "too_close_to_tell": 10}, "mean_difference": 0.0, "mean_absolute_difference_as_percent_of_the_mean_size": 0.0, "mean_absolute_difference_in_changes_between_members_as_percent_of_their_mean_size": null}, "HSE06 against r²SCAN": {"on_each_member's_sign": {"agree": 3, "disagree": 0}, "on_each_pair's_order": {"agree": 0, "disagree": 0, "too_close_to_tell": 3}, "mean_difference": 0.0, "mean_absolute_difference_as_percent_of_the_mean_size": 0.0, "mean_absolute_difference_in_changes_between_members_as_percent_of_their_mean_size": null}}}, {"quantity": "the change in the gap between the host's band edges, at the undoped lattice, in eV", "methods_and_checks": ["Plane-wave PAW calculations in VASP 6.6.1 (our patched build) of ordered supercells with the undoped lattice, on r²SCAN's structures (with rVV10 in a layered host), with no spin–orbit coupling. Our own script unfolds their bands onto the host's. None of these functionals has the carriers' dynamical screening, which narrows a real doped crystal's gap, and only the hybrid has part of their exchange. The gap's narrowing by carriers missed our check: for Si in β-Ga₂O₃ and Zn in GaAs, HSE06 gave only about 12% of that inferred from measurements, and the meta-GGAs about 5%. For 11 isovalent dopants in tetrahedral hosts and In₂O₃, HSE06's change of gap, with the lattice free, always had the measured sign, and a median error of 0.02 eV, or 18% (15 to 34% in the meta-GGAs). It missed our check on the differences between one host's dopants. The array's shape matters. For 147 dopants in two shapes of cell, scaled to one concentration, r²SCAN's change of gap differed by a median of 0.012 eV (28% of it), and for one in ten by over 0.04 eV, or more than its own size. The edges are the host's own, at Γ and at M, and each is the mean of any states that the dopant splits, at one k-point of the cell. Its own states, a split-off one or another valley may lie further into the gap."], "members": [{"member": "0.521% of the Si sites (1.9×10²⁰ cm⁻³)", "note": "It takes the site Si 2g, beside 2 Si and 2 Ge. Another site or form lies close, and the other methods might prefer it.", "r²SCAN": -0.008, "TASK": -0.017, "LAK": -0.01}, {"member": "0.694% of the Si sites (2.5×10²⁰ cm⁻³)", "note": "It takes the site Si 2g, beside 2 Si and 2 Ge. Another site or form lies close, and the other methods might prefer it.", "r²SCAN": -0.007, "TASK": -0.016, "LAK": -0.008}, {"member": "1.04% of the Si sites (3.8×10²⁰ cm⁻³)", "note": "It takes the site Si 2g, beside 2 Si and 2 Ge. Another site or form lies close, and the other methods might prefer it.", "HSE06": -0.019, "r²SCAN": -0.004, "TASK": -0.016, "LAK": -0.006}, {"member": "2.08% of the Si sites (7.5×10²⁰ cm⁻³)", "note": "It takes the site Si 2g, beside 2 Si and 2 Ge. Another site or form lies close, and the other methods might prefer it.", "HSE06": -0.015, "r²SCAN": 0.015, "TASK": -0.002, "LAK": 0.011}, {"member": "4.17% of the Si sites (1.5×10²¹ cm⁻³)", "note": "It takes the site Si 2g, beside 2 Si and 2 Ge. Another site or form lies close, and the other methods might prefer it.", "HSE06": -0.013, "r²SCAN": 0.034, "TASK": 0.012, "LAK": 0.024}], "agreement": {"margin": 0.01, "all methods": {"on_each_member's_sign": {"agree": 0, "disagree": 2, "too_close_to_tell": 3}, "on_each_pair's_order": {"agree": 4, "disagree": 0, "too_close_to_tell": 6}}, "TASK against r²SCAN": {"on_each_member's_sign": {"agree": 1, "disagree": 0, "too_close_to_tell": 4}, "on_each_pair's_order": {"agree": 7, "disagree": 0, "too_close_to_tell": 3}, "mean_difference": -0.0138, "mean_absolute_difference_as_percent_of_the_mean_size": 101.5, "mean_absolute_difference_in_changes_between_members_as_percent_of_their_mean_size": 32.1}, "LAK against r²SCAN": {"on_each_member's_sign": {"agree": 2, "disagree": 0, "too_close_to_tell": 3}, "on_each_pair's_order": {"agree": 7, "disagree": 0, "too_close_to_tell": 3}, "mean_difference": -0.0038, "mean_absolute_difference_as_percent_of_the_mean_size": 27.9, "mean_absolute_difference_in_changes_between_members_as_percent_of_their_mean_size": 18.9}, "HSE06 against r²SCAN": {"on_each_member's_sign": {"agree": 0, "disagree": 2, "too_close_to_tell": 1}, "on_each_pair's_order": {"agree": 0, "disagree": 0, "too_close_to_tell": 3}, "mean_difference": -0.0307, "mean_absolute_difference_as_percent_of_the_mean_size": 173.6, "mean_absolute_difference_in_changes_between_members_as_percent_of_their_mean_size": 84.2}}}, {"quantity": "the Fermi level's depth into the conduction band, in eV", "methods_and_checks": ["Plane-wave PAW calculations in VASP 6.6.1 (our patched build) of ordered supercells with the undoped lattice, on r²SCAN's structures (with rVV10 in a layered host), with no spin–orbit coupling. Our own script unfolds their bands onto the host's. The rise of the absorption edge, or of the Fermi level over the valence edge, missed our check: for 10 donors in oxides and GaN, HSE06's was always above the measured one, by a median of 0.24 eV, or 82%, and the meta-GGAs' by 0.23 to 0.29 eV. It had the right order in 39 of the 41 pairs of one lab's samples that differ by over 0.05 eV. Between two shapes of cell, for 120 donors and acceptors in r²SCAN, the dopant's effect on the Fermi level differed by a median of 0.006 eV (2% of its depth), and for one in ten by over 0.04 eV (9%). Its effect on the mass differed by under 4% of the mass for nine in ten."], "members": [{"member": "0.521% of the Si sites (1.9×10²⁰ cm⁻³)", "note": "It takes the site Si 2g, beside 2 Si and 2 Ge. Another site or form lies close, and the other methods might prefer it.", "r²SCAN": 0.22, "TASK": 0.264, "LAK": 0.194}, {"member": "0.694% of the Si sites (2.5×10²⁰ cm⁻³)", "note": "It takes the site Si 2g, beside 2 Si and 2 Ge. Another site or form lies close, and the other methods might prefer it.", "r²SCAN": 0.251, "TASK": 0.297, "LAK": 0.223}, {"member": "1.04% of the Si sites (3.8×10²⁰ cm⁻³)", "note": "It takes the site Si 2g, beside 2 Si and 2 Ge. Another site or form lies close, and the other methods might prefer it.", "HSE06": 0.29, "r²SCAN": 0.287, "TASK": 0.338, "LAK": 0.254}, {"member": "2.08% of the Si sites (7.5×10²⁰ cm⁻³)", "note": "It takes the site Si 2g, beside 2 Si and 2 Ge. Another site or form lies close, and the other methods might prefer it.", "HSE06": 0.372, "r²SCAN": 0.368, "TASK": 0.427, "LAK": 0.328}, {"member": "4.17% of the Si sites (1.5×10²¹ cm⁻³)", "note": "It takes the site Si 2g, beside 2 Si and 2 Ge. Another site or form lies close, and the other methods might prefer it.", "HSE06": 0.496, "r²SCAN": 0.481, "TASK": 0.554, "LAK": 0.442}], "agreement": {"margin": 0.03, "all methods": {"on_each_member's_sign": {"agree": 5, "disagree": 0}, "on_each_pair's_order": {"agree": 9, "disagree": 0, "too_close_to_tell": 1}}, "TASK against r²SCAN": {"on_each_member's_sign": {"agree": 5, "disagree": 0}, "on_each_pair's_order": {"agree": 10, "disagree": 0}, "mean_difference": 0.0546, "mean_absolute_difference_as_percent_of_the_mean_size": 17.0, "mean_absolute_difference_in_changes_between_members_as_percent_of_their_mean_size": 11.1}, "LAK against r²SCAN": {"on_each_member's_sign": {"agree": 5, "disagree": 0}, "on_each_pair's_order": {"agree": 9, "disagree": 0, "too_close_to_tell": 1}, "mean_difference": -0.0332, "mean_absolute_difference_as_percent_of_the_mean_size": 10.3, "mean_absolute_difference_in_changes_between_members_as_percent_of_their_mean_size": 6.1}, "HSE06 against r²SCAN": {"on_each_member's_sign": {"agree": 3, "disagree": 0}, "on_each_pair's_order": {"agree": 3, "disagree": 0}, "mean_difference": 0.00733, "mean_absolute_difference_as_percent_of_the_mean_size": 1.9, "mean_absolute_difference_in_changes_between_members_as_percent_of_their_mean_size": 6.2}}}, {"quantity": "the electrons' optical mass, in free electron masses", "methods_and_checks": ["Plane-wave PAW calculations in VASP 6.6.1 (our patched build) of ordered supercells with the undoped lattice, on r²SCAN's structures (with rVV10 in a layered host), with no spin–orbit coupling. Our own script unfolds their bands onto the host's. The masses missed our check against measured plasma energies: for 10 pairs of host and dopant, HSE06's median error was 32%, and the meta-GGAs' 19 to 34%. In HSE06, Mo in In₂O₃ got no mass, and counts as a miss. P in Ge was within 1%, Sn in In₂O₃ about 10% too light, C in GaAs 45% too heavy, and Nb in SrTiO₃ 65% too light. Two labs' masses for Al in ZnO themselves differ by a factor of 1.8. Between two shapes of cell, for 120 donors and acceptors in r²SCAN, the dopant's effect on the Fermi level differed by a median of 0.006 eV (2% of its depth), and for one in ten by over 0.04 eV (9%). Its effect on the mass differed by under 4% of the mass for nine in ten."], "members": [{"member": "0.521% of the Si sites (1.9×10²⁰ cm⁻³)", "note": "It takes the site Si 2g, beside 2 Si and 2 Ge. Another site or form lies close, and the other methods might prefer it.", "r²SCAN": 0.46, "TASK": 0.455, "LAK": 0.457}, {"member": "0.694% of the Si sites (2.5×10²⁰ cm⁻³)", "note": "It takes the site Si 2g, beside 2 Si and 2 Ge. Another site or form lies close, and the other methods might prefer it.", "r²SCAN": 0.436, "TASK": 0.448, "LAK": 0.451}, {"member": "1.04% of the Si sites (3.8×10²⁰ cm⁻³)", "note": "It takes the site Si 2g, beside 2 Si and 2 Ge. Another site or form lies close, and the other methods might prefer it.", "HSE06": 0.425, "r²SCAN": 0.44, "TASK": 0.44, "LAK": 0.45}, {"member": "2.08% of the Si sites (7.5×10²⁰ cm⁻³)", "note": "It takes the site Si 2g, beside 2 Si and 2 Ge. Another site or form lies close, and the other methods might prefer it.", "HSE06": 0.434, "r²SCAN": 0.451, "TASK": 0.442, "LAK": 0.464}, {"member": "4.17% of the Si sites (1.5×10²¹ cm⁻³)", "note": "It takes the site Si 2g, beside 2 Si and 2 Ge. Another site or form lies close, and the other methods might prefer it.", "HSE06": 0.453, "r²SCAN": 0.477, "TASK": 0.473, "LAK": 0.492}], "agreement": {"margin": 0.04, "all methods": {"on_each_member's_sign": {"agree": 5, "disagree": 0}, "on_each_pair's_order": {"agree": 0, "disagree": 0, "too_close_to_tell": 10}}, "TASK against r²SCAN": {"on_each_member's_sign": {"agree": 5, "disagree": 0}, "on_each_pair's_order": {"agree": 0, "disagree": 0, "too_close_to_tell": 10}, "mean_difference": -0.0012, "mean_absolute_difference_as_percent_of_the_mean_size": 1.3, "mean_absolute_difference_in_changes_between_members_as_percent_of_their_mean_size": null}, "LAK against r²SCAN": {"on_each_member's_sign": {"agree": 5, "disagree": 0}, "on_each_pair's_order": {"agree": 1, "disagree": 0, "too_close_to_tell": 9}, "mean_difference": 0.01, "mean_absolute_difference_as_percent_of_the_mean_size": 2.5, "mean_absolute_difference_in_changes_between_members_as_percent_of_their_mean_size": null}, "HSE06 against r²SCAN": {"on_each_member's_sign": {"agree": 3, "disagree": 0}, "on_each_pair's_order": {"agree": 0, "disagree": 0, "too_close_to_tell": 3}, "mean_difference": -0.0187, "mean_absolute_difference_as_percent_of_the_mean_size": 4.1, "mean_absolute_difference_in_changes_between_members_as_percent_of_their_mean_size": null}}}, {"quantity": "the electrons' optical mass over that of the undoped host's rigid bands with as many, less one, in %", "methods_and_checks": ["Plane-wave PAW calculations in VASP 6.6.1 (our patched build) of ordered supercells with the undoped lattice, on r²SCAN's structures (with rVV10 in a layered host), with no spin–orbit coupling. Our own script unfolds their bands onto the host's. Between two shapes of cell, for 120 donors and acceptors in r²SCAN, the dopant's effect on the Fermi level differed by a median of 0.006 eV (2% of its depth), and for one in ten by over 0.04 eV (9%). Its effect on the mass differed by under 4% of the mass for nine in ten."], "members": [{"member": "0.521% of the Si sites (1.9×10²⁰ cm⁻³)", "note": "It takes the site Si 2g, beside 2 Si and 2 Ge. Another site or form lies close, and the other methods might prefer it.", "r²SCAN": 2.0, "TASK": 2.0, "LAK": 3.0}, {"member": "0.694% of the Si sites (2.5×10²⁰ cm⁻³)", "note": "It takes the site Si 2g, beside 2 Si and 2 Ge. Another site or form lies close, and the other methods might prefer it.", "r²SCAN": 0.0, "TASK": 0.0, "LAK": 1.0}, {"member": "1.04% of the Si sites (3.8×10²⁰ cm⁻³)", "note": "It takes the site Si 2g, beside 2 Si and 2 Ge. Another site or form lies close, and the other methods might prefer it.", "HSE06": 1.0, "r²SCAN": 2.0, "TASK": 2.0, "LAK": 3.0}, {"member": "2.08% of the Si sites (7.5×10²⁰ cm⁻³)", "note": "It takes the site Si 2g, beside 2 Si and 2 Ge. Another site or form lies close, and the other methods might prefer it.", "HSE06": 1.0, "r²SCAN": 2.0, "TASK": 2.0, "LAK": 2.0}, {"member": "4.17% of the Si sites (1.5×10²¹ cm⁻³)", "note": "It takes the site Si 2g, beside 2 Si and 2 Ge. Another site or form lies close, and the other methods might prefer it.", "HSE06": 2.0, "r²SCAN": 4.0, "TASK": 5.0, "LAK": 4.0}], "agreement": {"margin": 8.0, "all methods": {"on_each_member's_sign": {"agree": 0, "disagree": 0, "too_close_to_tell": 5}, "on_each_pair's_order": {"agree": 0, "disagree": 0, "too_close_to_tell": 10}}, "TASK against r²SCAN": {"on_each_member's_sign": {"agree": 0, "disagree": 0, "too_close_to_tell": 5}, "on_each_pair's_order": {"agree": 0, "disagree": 0, "too_close_to_tell": 10}, "mean_difference": 0.2, "mean_absolute_difference_as_percent_of_the_mean_size": null, "mean_absolute_difference_in_changes_between_members_as_percent_of_their_mean_size": null}, "LAK against r²SCAN": {"on_each_member's_sign": {"agree": 0, "disagree": 0, "too_close_to_tell": 5}, "on_each_pair's_order": {"agree": 0, "disagree": 0, "too_close_to_tell": 10}, "mean_difference": 0.6, "mean_absolute_difference_as_percent_of_the_mean_size": null, "mean_absolute_difference_in_changes_between_members_as_percent_of_their_mean_size": null}, "HSE06 against r²SCAN": {"on_each_member's_sign": {"agree": 0, "disagree": 0, "too_close_to_tell": 3}, "on_each_pair's_order": {"agree": 0, "disagree": 0, "too_close_to_tell": 3}, "mean_difference": -1.33, "mean_absolute_difference_as_percent_of_the_mean_size": null, "mean_absolute_difference_in_changes_between_members_as_percent_of_their_mean_size": null}}}, {"quantity": "the change in the gap once the lattice is free, in eV", "methods_and_checks": ["Plane-wave PAW calculations in VASP 6.6.1 (our patched build) of ordered supercells with the undoped lattice, on r²SCAN's structures (with rVV10 in a layered host), with no spin–orbit coupling. Our own script unfolds their bands onto the host's. None of these functionals has the carriers' dynamical screening, which narrows a real doped crystal's gap, and only the hybrid has part of their exchange. The gap's narrowing by carriers missed our check: for Si in β-Ga₂O₃ and Zn in GaAs, HSE06 gave only about 12% of that inferred from measurements, and the meta-GGAs about 5%. For 11 isovalent dopants in tetrahedral hosts and In₂O₃, HSE06's change of gap, with the lattice free, always had the measured sign, and a median error of 0.02 eV, or 18% (15 to 34% in the meta-GGAs). It missed our check on the differences between one host's dopants. The array's shape matters. For 147 dopants in two shapes of cell, scaled to one concentration, r²SCAN's change of gap differed by a median of 0.012 eV (28% of it), and for one in ten by over 0.04 eV, or more than its own size. The edges are the host's own, at Γ and at M, and each is the mean of any states that the dopant splits, at one k-point of the cell. Its own states, a split-off one or another valley may lie further into the gap. To that is added the undoped host's change of gap, in r²SCAN, under the strain that would free the doped cell."], "members": [{"member": "1.04% of the Si sites (3.8×10²⁰ cm⁻³)", "note": "It takes the site Si 2g, beside 2 Si and 2 Ge. Another site or form lies close, and the other methods might prefer it.", "HSE06": -0.024, "r²SCAN": -0.009, "TASK": -0.021, "LAK": -0.012}, {"member": "2.08% of the Si sites (7.5×10²⁰ cm⁻³)", "note": "It takes the site Si 2g, beside 2 Si and 2 Ge. Another site or form lies close, and the other methods might prefer it.", "HSE06": -0.02, "r²SCAN": 0.01, "TASK": -0.007, "LAK": 0.006}, {"member": "4.17% of the Si sites (1.5×10²¹ cm⁻³)", "note": "It takes the site Si 2g, beside 2 Si and 2 Ge. Another site or form lies close, and the other methods might prefer it.", "HSE06": -0.015, "r²SCAN": 0.033, "TASK": 0.011, "LAK": 0.023}], "agreement": {"margin": 0.01, "all methods": {"on_each_member's_sign": {"agree": 0, "disagree": 1, "too_close_to_tell": 2}, "on_each_pair's_order": {"agree": 0, "disagree": 0, "too_close_to_tell": 3}}, "r²SCAN against HSE06": {"on_each_member's_sign": {"agree": 0, "disagree": 1, "too_close_to_tell": 2}, "on_each_pair's_order": {"agree": 0, "disagree": 0, "too_close_to_tell": 3}, "mean_difference": 0.031, "mean_absolute_difference_as_percent_of_the_mean_size": 157.6, "mean_absolute_difference_in_changes_between_members_as_percent_of_their_mean_size": null}, "TASK against HSE06": {"on_each_member's_sign": {"agree": 1, "disagree": 1, "too_close_to_tell": 1}, "on_each_pair's_order": {"agree": 0, "disagree": 0, "too_close_to_tell": 3}, "mean_difference": 0.014, "mean_absolute_difference_as_percent_of_the_mean_size": 71.2, "mean_absolute_difference_in_changes_between_members_as_percent_of_their_mean_size": null}, "LAK against HSE06": {"on_each_member's_sign": {"agree": 1, "disagree": 1, "too_close_to_tell": 1}, "on_each_pair's_order": {"agree": 0, "disagree": 0, "too_close_to_tell": 3}, "mean_difference": 0.0253, "mean_absolute_difference_as_percent_of_the_mean_size": 128.8, "mean_absolute_difference_in_changes_between_members_as_percent_of_their_mean_size": null}}}, {"quantity": "the lattice's mean linear strain over the dopants' density, in Å³", "methods_and_checks": ["r²SCAN in VASP 6.6.1 (our patched build): the stress of an ordered supercell, relaxed at the undoped lattice, over the host's stiffness. Against measured lattices, for 17 dopants in Si, Ge, diamond, GaAs, GaSb and two oxides, the median error in the strain over the dopants' density was 0.25 Å³, or 9%, with every sign right, which passed our check. In those oxides, Nb's in SrTiO₃ was 1% too large, and Sn's in In₂O₃ 37% too small. It has no layered host. "], "members": [{"member": "1.04% of the Si sites (3.8×10²⁰ cm⁻³)", "note": "It takes the site Si 2g, beside 2 Si and 2 Ge. Another site or form lies close, and the other methods might prefer it.", "r²SCAN": 0.23}, {"member": "2.08% of the Si sites (7.5×10²⁰ cm⁻³)", "note": "It takes the site Si 2g, beside 2 Si and 2 Ge. Another site or form lies close, and the other methods might prefer it.", "r²SCAN": 0.25}, {"member": "4.17% of the Si sites (1.5×10²¹ cm⁻³)", "note": "It takes the site Si 2g, beside 2 Si and 2 Ge. Another site or form lies close, and the other methods might prefer it.", "r²SCAN": 0.37}]}]}